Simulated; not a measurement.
{"formula": "Sc3CSb", "space_group": "Cmcm", "property": "plasma frequency and Fermi velocity", "method": {"name": "r²SCAN", "program": "The DFT code and BoltzTraP2 26.3.1", "known_error": "In our tests on 28 metals, its plasma frequencies missed the measured ones by 13% in the median and were mostly too high, most of all in the magnets Fe and FeSn, at 1.7 and 2.6 times the measured."}, "notes": ["BoltzTraP2 interpolated the bands from 513 irreducible k-points. The sums over the Fermi surface are at 300 K, without spin–orbit coupling. The plasma frequency is Drude's, unscreened. All electrons are taken to have one mean free path λ, which isn't calculated. Correlations that make electrons heavier are left out."], "structure": {"cell": {"a": 3.512, "b": 11.98, "c": 9.037}, "sites": [["Sc", "4c", 0, 0.036, 0.25], ["Sc", "8f", 0, 0.38, 0.0402], ["C", "4a", 0, 0, 0], ["Sb", "4c", 0, 0.7484, 0.25]], "relaxed_in": "r²SCAN", "starting_structure": "a calculated one from the Open Quantum Materials Database"}, "values": {"plasma_frequency_eV": 3.08, "rms_fermi_velocity_1e5_m_per_s": 3.27, "resistivity_times_mean_free_path_1e-16_ohm_m2": 20.2, "lowest_plasma_frequency_eV": 1.28, "highest_plasma_frequency_eV": 4.57, "resistivity_times_mean_free_path_along_best_axis_1e-16_ohm_m2": 10.0, "resistivity_times_mean_free_path_along_worst_axis_1e-16_ohm_m2": 66.4}, "ground_state": {"method": "r²SCAN", "program": "dft", "energy_above_hull_meV_per_atom": 35, "magnetic_order": "none"}, "notes_on_the_results": {"notes": ["The plasma frequency is 4.57 eV along a, 2.45 along b and 1.28 along c, with a root mean square of 3.08. On their own k-mesh, these sums have 0.65 states per eV and atom at the Fermi level.", "The resistivity times λ is 10.0 × 10⁻¹⁶ Ω m² along a, 29.8 along b and 66.4 along c, with a harmonic mean of 20.2.", "The remaining notes are on the crystal's structure and ground state.", "The crystal lies 35 meV per atom above another structure of this formula, one from OQMD in space group Pm-3m."]}, "run_times": {"this_property": ["r²SCAN single point with band energies, 5 runs (10 atoms, 288 k-points): from 17 s (bands at 220 k-points) to 30 s (bands at 513 k-points) on 16 vCPUs (Intel Xeon), summing to 1.9 min.", "BoltzTraP2, band interpolation and Boltzmann transport, 3 runs (10 atoms, 8 bands): from 3 s (88 irreducible k-points) to 4 s (513 irreducible k-points) on 4 vCPUs (Intel Xeon), summing to 11 s.", "Together these used 30 vCPU-minutes."]}}